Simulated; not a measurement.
{"formula": "WCo3Ni4", "space_group": "I4/mmm", "property": "relaxed structure and formation energy", "method": {"name": "r²SCAN", "program": "dft", "known_error": "On magnetic metals in our tests, it missed measured formation enthalpies by 0.08 eV per atom and volumes by 2% on average. Its competing phases and elements may have used any of our builds. Put on one zero, their energies agreed within 0.13 meV per atom in nine of ten, but about one magnetic run in fifty ended in another state."}, "notes": ["A learned potential took the relaxation's first steps, and DFT finished it. No distortion of lower symmetry was looked for, except any that an order of spins or orbitals brings, so the crystal may be unstable against one.", "The values with spin–orbit coupling rest on a further run, with no atom moved and the spins started along c. All the others leave it out.", "The hull is built from a list of measured and predicted phases of these elements, in the same method. Most of those were relaxed by a learned potential and then loosely by DFT, which in a few left the potential's cell as it was.", "In our tests the cohesive energies of 22 transition metals missed by 0.4 eV per atom on average, and a compound carries its elements' errors in proportion.", "The states at the Fermi level are averaged over about 0.1 eV.", "A label such as Co1 counts that element's sites, in the structure's order.", "The formation energy is relative to bcc W, ferromagnetic fcc Co (lower in r²SCAN than its usual form) and ferromagnetic fcc Ni.", "Our list of phases has no other structure of this formula, so none was compared.", "r²SCAN puts the magnetic metals Cr, Fe and Co too low in energy beside many of their compounds, so one that has been made can seem unstable, most of all where that element is among its competing phases. In our tests, the formation energies of CoSb, Co₂P, Zr₂Co, HfCo₂, FeGe, FeSi and Cr₃Si lay about 0.1 to 0.2 eV per atom above measured ones, but those of Pt's alloys with Cr or Fe (CrPt₃, FePt, FePt₃ and Fe₃Pt) lay about as far below.", "r²SCAN can give a metal moments that are too large, or that the real one lacks, and can choose the wrong order."], "values": {"formation_energy_eV_per_atom": 0.045, "energy_above_hull_meV_per_atom": 90, "cohesive_energy_eV_per_atom": 5.05, "band_gap_eV": 0.0, "states_at_fermi_level_per_eV_per_atom": 0.71, "unenhanced_sommerfeld_coefficient_mJ_per_K2_per_mol_of_atoms": 1.68, "density_g_per_cm3": 11.05, "volume_Å3_per_atom": 11.18, "magnetic_order": "ferromagnetic", "kind_of_order_is_decided_in_this_method": true, "net_moment_μB_per_formula_unit": 6.55, "formation_energy_with_spin_orbit_eV_per_atom": 0.047, "band_gap_with_spin_orbit_eV": 0.0, "states_at_fermi_level_with_spin_orbit_per_eV_per_atom": 0.72, "dimensions_of_bonding": 3, "is_polar": false, "nearest_neighbours_Å": {"Co–Co": 2.46, "Ni–Ni": 2.46, "W–Co": 2.46}, "neighbours": {"W": "4 Co at 2.46 Å and 8 Ni at 2.55 Å [cuboctahedron]", "Co1": "4 W at 2.46 Å and 8 Ni at 2.55 Å [cuboctahedron]", "Co2": "4 Co at 2.46 Å and 8 Ni (4 at 2.50 and 4 at 2.55 Å) [cuboctahedron]", "Ni": "4 Ni at 2.46 Å, 6 Co (2 at 2.50 and 4 at 2.55 Å) and 2 W at 2.55 Å [cuboctahedron]"}, "shortest_distances_of_other_pairs_Å": {"W–W": 3.48}, "lowest_mixture_of_other_formulas": [{"formula": "Co3Ni", "space_group": "P6_3/mmc", "share_of_atoms": 0.5, "formation_energy_eV_per_atom": -0.021, "structure_is_from": "the Materials Project"}, {"formula": "WNi3", "space_group": "Pmmn", "share_of_atoms": 0.5, "formation_energy_eV_per_atom": -0.068, "structure_is_by_analogy": true}], "energy_above_that_mixture_meV_per_atom": 90}, "structure": {"cell": {"a": 3.484, "c": 14.738}, "sites": [["W", "2a", 0, 0, 0], ["Co", "2b", 0, 0, 0.5], ["Co", "4e", 0, 0, 0.2524], ["Ni", "8g", 0, 0.5, 0.1262]], "relaxed_in": "r²SCAN", "before_relaxation": {"source": "a calculated one from the Alexandria database", "space_group": "I4/mmm", "cell": {"a": 3.534, "c": 14.645}, "sites": [["W", "2a", 0, 0, 0], ["Co", "2b", 0, 0, 0.5], ["Co", "4e", 0, 0, 0.2536], ["Ni", "8g", 0, 0.5, 0.1273]]}}, "run_times": {"relaxation_and_ground_state": ["The learned potential PET-OMat, first guess at the structure, which DFT may not use (8 atoms): 13 s on 4 vCPUs (AMD EPYC).", "r²SCAN single point, 11 runs: from 8 s (8 atoms, 512 k-points, light settings) to 99 s (16 atoms, 256 k-points, spin-polarised, light settings) on 4 vCPUs, summing to 7.7 min.", "r²SCAN single point, 6 runs (spin-polarised): from 16 s (16 atoms, 256 k-points, light settings) to 55 s (32 atoms, 144 k-points, light settings) on 16 vCPUs, summing to 3.4 min.", "r²SCAN relaxation, 5 runs (spin-polarised): from 11 s (8 atoms, 512 k-points, 6 steps) to 2.8 min (32 atoms, 135 k-points, 6 steps) on 16 vCPUs, summing to 5.9 min.", "r²SCAN single point with band energies (8 atoms, 1,125 k-points, bands at 223 k-points, spin-polarised): 19 s on 16 vCPUs (AMD EPYC).", "r²SCAN single point with density of states (8 atoms, 243 k-points, 1,944-point k-mesh for the density of states, spin-polarised): 8 s on 16 vCPUs (Intel Xeon).", "r²SCAN+SOC single point with density of states (8 atoms, 243 k-points, 1,944-point k-mesh for the density of states): 19 s on 16 vCPUs (AMD EPYC).", "Together these used 3.2 vCPU-hours."]}}